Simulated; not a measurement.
{"material": "amorphous SiO₂/largely crystalline HfO₂ with an oxide layer of Mg", "family": "dipole layers between amorphous silica and largely crystalline hafnia", "design": {"dopant": "Mg", "codopant": null, "share": 50}, "added_cations_1e14_per_cm2": {"Mg": 7.26}, "method": "Learned potentials made this structure. NEP89 quenched the two films, and PET-MAD relaxed them, and then, with every mass set to 25 u, melted the middle of the stack at 5000 K, held it at 3200 K for 4.5 ps, cooled it to 1400 K in 9 ps and then to 100 K, and relaxed it. r²SCAN at 500 eV (PAW, Γ point, dipole correction) then relaxed it for up to 12 steps, towards 0.12 eV/Å. Atoms tagged 0 stayed where the potentials put them, and those tagged 2 moved as one body. A threshold shift is the vacuum step of a blank, which is the same stack with a layer of HfO₂, less this stack's.", "check_against_measurements": "This method missed its check: for six elements, differences between mean shifts were 0.32 V off, where 0.25 was allowed and predicting no change gives 0.44. That supports a large change's direction, and not its size. The other quantities are unchecked.", "limits": "There is no silicon channel, gate metal or fixed charge, and the layer was put at the interface by hand. The potentials have no explicit long-range electrostatics. PET-MAD's energies favour large dipoles more than r²SCAN's do, so it probably exaggerates differences between layers. The slab's free faces can set its gap.", "note": "This is one small glass. Its step scatters by about 0.8 V from glass to glass, so only the mean of many is a prediction. A state's shares are as the DFT code divides it among the atoms, and another division would give other shares.", "caution": "Some of these results are doubtful; see the notes after them.", "zero_of_the_shifts": "The blank only adds HfO₂ to HfO₂, which should shift nothing, yet its vacuum step lies 0.26 ± 0.05 V from that of the stack with no layer, for an unknown cause. So the zero of these shifts is unsure by about that much, and those from the blank were mostly more negative than the measured ones.", "threshold_shift_of_all_cells_V": {"mean": -0.404, "standard_error": 0.085, "cells": 128, "mean_from_the_stack_with_no_layer": -0.139}, "r2SCAN": {"vacuum_step_hafnia_less_silica_eV": -2.841, "slab_gap_eV": 2.76, "highest_filled_state_shares": {"O": 0.94, "Si": 0.04, "Hf": 0.0, "Mg": 0.02}, "lowest_empty_state_shares": {"O": 0.37, "Si": 0.0, "Hf": 0.62, "Mg": 0.0}, "threshold_shift_V": 1.064, "largest_force_left_eV_per_angstrom": 0.066, "dopants": {"Mg": {"effective_coordination_number": 4.3, "oxygen_bond_angstrom": 2.022, "share_of_its_oxygens_on_Si": 0.68, "share_of_its_oxygens_on_Hf": 0.64}}, "Si_O_Si_bridges": 36, "oxygens_on_one_Si": 24, "O_O_bonds": 0}, "structure_from_the_learned_potentials": {"cell_angstrom": [10.5, 10.5, 28.0], "elements": "O O Si O Si Si Si O O O O Si O O O O O O O Si O Si O Si O Si Si O O Si O Si O O O O O Si O O Si O Si Si O O Si O O O O Si Si O O O Si O Si O O O O O O O O Si O Si Si O O O O O Hf O O Hf Hf Hf O O Hf O O O O O Hf O O Hf Hf Hf Hf O O O O O Hf O Hf O O O Hf O O O O O O O Hf Hf Hf Hf Hf O Hf Hf O O O O O O Hf O O Hf O O O Hf O O Hf O O O Mg Mg O O O Mg O Mg O Mg Mg O Mg O O Mg", "tags": "1010111001001001011010101001001001000011101110100000010011100111011000101121211111112112222112121211112112212112222211111121211111112111122111111111111111111111", "positions_angstrom": [[3.489, 1.428, 9.978], [4.858, 1.587, 7.529], [5.014, 6.88, 9.406], [4.294, 5.002, 6.607], [1.034, 9.916, 12.818], [3.191, 0.259, 11.089], [1.386, 6.231, 18.938], [9.667, 4.363, 6.011], [8.791, 8.791, 8.155], [3.565, 9.325, 10.606], [9.619, 6.216, 7.675], [8.195, 3.984, 6.632], [4.283, 6.148, 10.655], [8.882, 0.385, 5.06], [7.023, 5.058, 6.276], [9.958, 9.629, 12.724], [2.601, 3.229, 5.795], [6.072, 0.545, 14.074], [8.362, 3.036, 11.019], [2.325, 1.642, 5.896], [2.146, 6.135, 17.436], [7.65, 1.052, 5.906], [9.981, 6.442, 12.399], [9.894, 7.629, 8.411], [7.176, 10.111, 11.364], [5.708, 5.776, 6.864], [1.197, 8.036, 6.135], [1.969, 5.434, 14.436], [0.794, 8.129, 7.733], [0.125, 5.529, 6.581], [6.001, 7.983, 10.11], [8.999, 10.402, 8.16], [2.305, 1.253, 7.499], [4.126, 4.178, 13.246], [0.942, 1.291, 5.154], [7.701, 0.554, 7.458], [5.988, 5.991, 8.451], [3.509, 1.893, 8.406], [9.322, 0.408, 9.612], [7.884, 7.565, 11.905], [1.532, 1.692, 14.974], [0.524, 9.231, 5.283], [6.686, 8.65, 11.394], [5.003, 9.997, 13.484], [8.375, 5.459, 10.313], [8.339, 3.732, 8.229], [3.57, 5.413, 14.142], [3.242, 3.494, 8.416], [4.696, 9.592, 6.972], [5.389, 7.23, 6.202], [7.774, 2.646, 5.853], [4.857, 0.524, 6.271], [4.173, 8.086, 6.88], [6.203, 3.915, 9.891], [3.883, 7.493, 8.373], [3.593, 0.827, 5.287], [7.765, 4.001, 9.772], [8.305, 8.712, 15.478], [9.077, 6.666, 11.076], [1.544, 5.079, 7.241], [6.196, 0.616, 5.372], [8.453, 1.464, 13.081], [1.689, 0.478, 11.747], [9.99, 7.468, 10.022], [0.556, 6.672, 5.514], [1.935, 8.572, 12.706], [3.839, 6.781, 13.377], [10.387, 0.167, 5.64], [2.803, 8.039, 6.019], [2.924, 4.26, 7.01], [7.672, 2.747, 12.473], [10.269, 0.291, 7.25], [5.024, 2.676, 19.768], [8.469, 0.943, 20.167], [6.105, 4.474, 21.116], [7.508, 9.766, 18.437], [1.83, 6.221, 22.093], [5.01, 6.266, 19.584], [2.123, 9.534, 16.802], [9.264, 3.259, 15.151], [8.755, 7.177, 14.042], [1.29, 9.557, 18.581], [1.396, 1.824, 16.594], [8.462, 7.991, 20.141], [9.516, 0.972, 21.871], [9.736, 6.635, 17.3], [8.786, 1.398, 16.046], [6.104, 0.974, 21.123], [8.302, 2.722, 22.218], [3.16, 7.972, 22.054], [6.993, 6.227, 20.498], [5.556, 8.642, 12.699], [7.449, 6.344, 18.43], [1.831, 9.718, 22.097], [4.176, 8.05, 20.296], [6.994, 2.723, 20.498], [1.014, 2.747, 18.329], [8.3, 6.216, 22.213], [4.23, 4.324, 18.073], [4.281, 9.318, 14.783], [9.53, 5.436, 14.759], [3.547, 8.096, 18.368], [9.517, 4.472, 21.858], [0.828, 7.711, 19.151], [5.251, 2.271, 17.503], [3.156, 0.97, 22.044], [0.079, 2.714, 21.155], [4.455, 5.622, 15.536], [6.994, 9.724, 20.501], [8.401, 4.502, 20.096], [2.575, 6.089, 20.116], [8.299, 9.718, 22.224], [0.078, 6.22, 21.157], [0.078, 9.718, 21.166], [6.103, 7.974, 21.125], [0.791, 4.467, 22.931], [4.128, 4.412, 20.21], [4.103, 0.928, 20.242], [4.237, 9.602, 16.882], [8.966, 4.828, 18.071], [4.855, 2.305, 13.922], [6.965, 6.508, 14.446], [9.516, 7.972, 21.867], [8.282, 8.137, 17.52], [3.158, 4.474, 22.043], [0.272, 7.645, 14.861], [0.457, 0.875, 18.884], [2.606, 9.757, 20.228], [0.466, 2.681, 14.298], [5.391, 7.854, 16.696], [4.259, 6.314, 17.51], [5.087, 9.732, 19.687], [0.79, 0.972, 22.94], [8.849, 0.912, 18.074], [1.159, 0.144, 14.39], [9.92, 9.495, 17.512], [0.102, 4.094, 16.648], [1.83, 2.719, 22.091], [0.789, 7.967, 22.938], [3.682, 1.008, 18.231], [0.608, 5.902, 15.914], [5.534, 3.066, 15.614], [5.591, 0.5, 16.702], [2.49, 2.833, 20.1], [5.287, 7.481, 14.658], [4.994, 4.325, 11.264], [4.148, 0.521, 12.514], [3.078, 1.924, 14.641], [9.533, 2.81, 18.425], [3.622, 7.804, 11.737], [7.036, 2.202, 18.443], [0.428, 9.377, 15.721], [6.037, 2.769, 12.321], [8.953, 0.325, 11.427], [7.978, 0.245, 14.604], [7.835, 3.786, 13.759], [1.192, 6.918, 13.231], [0.552, 4.845, 19.002], [7.927, 4.2, 16.529], [6.623, 4.721, 15.156]]}, "structure_after_r2SCAN": {"cell_angstrom": [10.5, 10.5, 28.0], "elements": "O O Si O Si Si Si O O O O Si O O O O O O O Si O Si O Si O Si Si O O Si O Si O O O O O Si O O Si O Si Si O O Si O O O O Si Si O O O Si O Si O O O O O O O O Si O Si Si O O O O O Hf O O Hf Hf Hf O O Hf O O O O O Hf O O Hf Hf Hf Hf O O O O O Hf O Hf O O O Hf O O O O O O O Hf Hf Hf Hf Hf O Hf Hf O O O O O O Hf O O Hf O O O Hf O O Hf O O O Mg Mg O O O Mg O Mg O Mg Mg O Mg O O Mg", "tags": "1010111001001001011010101001001001000011101110100000010011100111011000101121211111112112222112121211112112212112222211111121211111112111122111111111111111111111", "positions_angstrom": [[3.424, 1.375, 9.964], [4.858, 1.587, 7.529], [5.024, 6.895, 9.376], [4.294, 5.002, 6.607], [0.889, 9.794, 12.695], [3.03, 0.126, 10.959], [1.098, 5.791, 18.644], [9.667, 4.363, 6.011], [8.791, 8.791, 8.155], [3.378, 9.202, 10.434], [9.619, 6.216, 7.675], [8.195, 3.984, 6.632], [4.285, 6.126, 10.592], [8.882, 0.385, 5.06], [7.023, 5.058, 6.276], [9.785, 9.648, 12.776], [2.601, 3.229, 5.795], [5.905, 0.299, 13.936], [8.209, 2.932, 10.9], [2.325, 1.642, 5.896], [1.863, 5.682, 17.153], [7.65, 1.052, 5.906], [9.925, 6.212, 12.286], [9.894, 7.629, 8.411], [7.24, 9.887, 11.704], [5.708, 5.776, 6.864], [1.197, 8.036, 6.135], [1.757, 4.94, 14.209], [0.794, 8.129, 7.733], [0.125, 5.529, 6.581], [6.018, 8.024, 10.045], [8.999, 10.402, 8.16], [2.305, 1.253, 7.499], [4.083, 4.012, 12.948], [0.942, 1.291, 5.154], [7.701, 0.554, 7.458], [5.988, 5.991, 8.451], [3.509, 1.893, 8.406], [9.281, 0.402, 9.617], [7.797, 7.338, 11.881], [1.382, 1.492, 14.722], [0.524, 9.231, 5.283], [6.638, 8.479, 11.441], [4.829, 9.75, 13.387], [8.271, 5.377, 10.237], [8.339, 3.732, 8.229], [3.333, 5.102, 13.885], [3.242, 3.494, 8.416], [4.696, 9.592, 6.972], [5.389, 7.23, 6.202], [7.774, 2.646, 5.853], [4.857, 0.524, 6.271], [4.173, 8.086, 6.88], [6.096, 3.838, 9.742], [3.883, 7.493, 8.373], [3.593, 0.827, 5.287], [7.658, 3.945, 9.688], [8.144, 8.306, 15.242], [9.028, 6.529, 10.999], [1.544, 5.079, 7.241], [6.196, 0.616, 5.372], [8.294, 1.478, 12.988], [1.518, 0.35, 11.603], [9.935, 7.42, 10.019], [0.556, 6.672, 5.514], [1.668, 8.407, 12.487], [3.372, 6.555, 13.199], [10.387, 0.167, 5.64], [2.803, 8.039, 6.019], [2.924, 4.26, 7.01], [7.355, 2.597, 12.235], [10.269, 0.291, 7.25], [4.753, 2.246, 19.477], [8.204, 0.497, 19.867], [5.835, 4.037, 20.807], [7.242, 9.331, 18.151], [1.56, 5.783, 21.783], [4.729, 5.842, 19.307], [1.874, 9.15, 16.554], [8.886, 2.819, 14.772], [8.553, 6.743, 13.905], [1.013, 9.107, 18.298], [1.419, 1.616, 16.339], [8.206, 7.55, 19.824], [9.246, 0.535, 21.561], [9.444, 6.148, 16.992], [8.594, 0.93, 15.738], [5.834, 0.537, 20.814], [8.031, 2.284, 21.908], [2.89, 7.535, 21.745], [6.723, 5.789, 20.188], [5.385, 8.385, 12.601], [7.151, 5.895, 18.142], [1.561, 9.281, 21.787], [3.902, 7.621, 20.005], [6.724, 2.286, 20.189], [0.747, 2.351, 18.051], [8.03, 5.779, 21.904], [3.938, 3.923, 17.797], [4.053, 9.03, 14.615], [9.281, 4.95, 14.459], [3.203, 7.652, 18.114], [9.247, 4.035, 21.548], [0.52, 7.258, 18.865], [4.984, 1.88, 17.224], [2.886, 0.533, 21.734], [-0.191, 2.277, 20.845], [4.228, 5.32, 15.262], [6.724, 9.287, 20.192], [8.127, 4.067, 19.803], [2.29, 5.649, 19.817], [8.029, 9.281, 21.914], [-0.192, 5.782, 20.848], [-0.192, 9.281, 20.856], [5.833, 7.537, 20.815], [0.521, 4.03, 22.621], [3.86, 3.978, 19.911], [3.84, 0.492, 19.944], [3.986, 9.244, 16.71], [8.669, 4.346, 17.756], [4.679, 2.062, 13.623], [6.715, 6.209, 14.309], [9.246, 7.535, 21.557], [8.052, 7.694, 17.263], [2.888, 4.037, 21.733], [0.1, 7.207, 14.717], [0.214, 0.454, 18.524], [2.34, 9.324, 19.939], [0.186, 2.33, 14.072], [5.116, 7.481, 16.507], [3.965, 5.919, 17.251], [4.819, 9.288, 19.347], [0.52, 0.535, 22.63], [8.592, 0.487, 17.748], [1.158, -0.11, 14.262], [9.668, 9.046, 17.261], [-0.247, 3.61, 16.39], [1.559, 2.282, 21.781], [0.519, 7.529, 22.628], [3.416, 0.569, 17.967], [0.352, 5.371, 15.632], [5.22, 2.736, 15.402], [5.336, 0.125, 16.465], [2.221, 2.395, 19.803], [5.039, 7.192, 14.463], [4.769, 4.186, 10.996], [3.971, 0.251, 12.404], [2.829, 1.892, 14.18], [9.253, 2.36, 18.178], [3.358, 7.668, 11.553], [6.778, 1.808, 18.156], [0.185, 9.026, 15.436], [5.783, 2.353, 11.93], [8.912, 0.317, 11.394], [7.913, -0.177, 14.078], [7.307, 3.6, 13.525], [1.155, 6.694, 13.12], [0.276, 4.402, 18.724], [7.621, 3.74, 16.229], [6.268, 4.437, 14.99]]}, "notes_on_the_results": {"known_limit": "The melt's height was fixed by an assumed volume for each oxide, mostly near its crystal's, so the added thickness largely repeats that input, and says little about which volumes suit a glass. Also, the blank's own HfO₂ opens about two Si–O–Si bridges a cell, and leaves about four more oxygens on one Si, so a gain in bridges against the blank needn't mean that a layer makes any. "}, "run_times": ["melt and quench of 2 cells with the learned potential PET-MAD, 64 runs (160 atoms): 1,959 to 4,689 s each on 4 vCPUs (AMD EPYC, Intel Xeon).", "r²SCAN relaxation, 128 runs (160 atoms): 95 to 532 s each on 16 vCPUs (AMD EPYC, Intel Xeon).", "HSE06 single point, 4 runs (160 atoms): 400 to 609 s each on 16 vCPUs (AMD EPYC, Intel Xeon)."]}